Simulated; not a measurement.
{"formula": "Li5TaO5", "space_group": "C2/c", "property": "Seebeck coefficient against doping and temperature", "of": {"carriers": "electrons"}, "method": {"name": "Boltzmann equation at a constant relaxation time, on r²SCAN's bands with spin–orbit coupling", "program": "The DFT code and BoltzTraP2 26.3.1", "known_error": "In our only tests with gaps over 1 eV in r²SCAN, on three oxides and TiCoSb, whose gaps reach 2.2 eV, it fell short of all 14 measured coefficients, typically by a third. Our checks add no k-points between the lines that a note describes, so a value can occasionally be off by several times what they show, above all where many bands cross near an edge, as in a supercell."}, "notes": ["Each mass is that of one parabolic band with as many electrons and the same conductivity or Seebeck coefficient.", "The values without an axis are for grains of all orientations side by side. In so low a symmetry the axes are the conductivity's principal ones, which are found anew at each doping and temperature.", "While one sign of carrier conducts, the coefficient depends on how the relaxation time changes with energy, and not on its length. The second set of values has scattering in proportion to the density of states, which in doped crystals missed measurements by more, nearly always falling short, and sometimes had the wrong sign.", "The highest power factor is sought among the dopings of 10¹⁷ to 10²¹ per cm³ that give the coefficient the carriers' own sign, and leave the Fermi level within 0.5 eV of the gap.", "Doping only moves the Fermi level in the static crystal's bands, which is crude at 10²¹ per cm³. Phonon drag and polarons are left out, and whether the crystal can be so doped or so heated isn't calculated.", "The remaining notes are on the crystal's structure and ground state.", "In a wide-gap oxide of Ti, V, Nb, Ta, Mo or W, the gap in r²SCAN is typically 0 to 15% below the measured edge of absorption, by our tests."], "caution": "The crystal's structure or ground state is in some doubt; see the notes after the results.", "structure": {"cell": {"a": 5.664, "b": 9.209, "c": 8.971, "beta": 104.5}, "sites": [["Li", "4e", 0, 0.1703, 0.25], ["Li", "8f", 0.1243, 0.3256, 0.0601], ["Li", "8f", 0.1583, 0.1148, 0.5415], ["Ta", "4e", 0, 0.5875, 0.25], ["O", "4e", 0, 0.3855, 0.25], ["O", "8f", 0.1586, 0.3312, 0.6061], ["O", "8f", 0.1871, 0.1127, 0.0883]], "relaxed_in": "r²SCAN", "starting_structure": "a calculated one from the Materials Project"}, "values": {"net_doping_per_cm3": [1e+18, 1e+19, 1e+20, 1e+21], "seebeck_coefficient_microvolt_per_K": {"300 K": [-459, -265, -101, -23], "600 K": [-551, -354, -170, -49], "900 K": [-606, -408, -218, -74]}, "seebeck_coefficient_with_scattering_by_density_of_states_microvolt_per_K": {"300 K": [-412, -220, -67, -1], "600 K": [-499, -303, -123, -6], "900 K": [-549, -352, -163, -16]}, "seebeck_coefficient_by_axis_microvolt_per_K": {"best conducting": {"300 K": [-460, -266, -101, -24], "600 K": [-552, -355, -171, -48], "900 K": [-606, -409, -218, -73]}, "second": {"300 K": [-460, -266, -102, -29], "600 K": [-554, -357, -173, -60], "900 K": [-612, -415, -226, -93]}, "third": {"300 K": [-458, -264, -98, null], "600 K": [-547, -350, -165, -31], "900 K": [-596, -399, -207, -49]}}, "conductivity_over_relaxation_time_1e18_per_ohm_m_s": {"300 K": [0.036, 0.36, 3.4, 25], "600 K": [0.034, 0.34, 3.3, 25], "900 K": [0.032, 0.32, 3.1, 23]}, "conductivity_over_relaxation_time_by_axis_1e18_per_ohm_m_s": {"best conducting": {"300 K": [0.044, 0.44, 4.3, 32], "600 K": [0.042, 0.42, 4.1, 31], "900 K": [0.04, 0.4, 3.8, 29]}, "second": {"300 K": [0.033, 0.33, 3.2, 26], "600 K": [0.031, 0.31, 3.0, 25], "900 K": [0.03, 0.3, 2.9, 25]}, "third": {"300 K": [0.03, 0.3, 2.9, 18], "600 K": [0.028, 0.28, 2.7, 17], "900 K": [0.025, 0.25, 2.4, 16]}}, "fermi_level_above_the_conduction_band_bottom_eV": {"300 K": [-0.07, -0.01, 0.09, 0.4], "600 K": [-0.2, -0.08, 0.07, 0.39], "900 K": [-0.35, -0.17, 0.03, 0.37]}, "conductivity_mass_in_electron_masses": {"300 K": [0.78, 0.79, 0.82, 1.1], "600 K": [0.83, 0.83, 0.86, 1.1], "900 K": [0.89, 0.89, 0.92, 1.2]}, "seebeck_mass_in_electron_masses": {"300 K": [0.77, 0.77, 0.78, 0.77], "600 K": [0.78, 0.78, 0.79, 0.82], "900 K": [0.8, 0.8, 0.8, 0.86]}, "highest_power_factor_over_relaxation_time_1e10_W_per_m_K2_s": {"300 K": 3.6, "600 K": 9.7, "900 K": 17}, "doping_at_that_power_factor_per_cm3": {"300 K": 6e+19, "600 K": 2e+20, "900 K": 3e+20}, "seebeck_coefficient_at_that_power_factor_microvolt_per_K": {"300 K": -135, "600 K": -138, "900 K": -145}, "gap_of_these_bands_eV": 4.42}, "ground_state": {"method": "r²SCAN", "program": "dft", "energy_above_hull_meV_per_atom": 42, "magnetic_order": "none"}, "notes_on_the_results": {"notes": ["The bands have a gap of 4.42 eV, against a gap of 4.42 eV without spin–orbit coupling.", "Within 0.3 eV of their bottom, the conduction bands have minima at Γ (one valley).", "The sums count the calculated bands' states within 1.2 eV of the band edges, with BoltzTraP2's limit on the Fermi function's argument (fd._FD_XMAX) set to 60. For the second set, our script finds the mean squared velocity at each energy in bins of 0.005 meV, on up to eight randomly shifted k-meshes.", "BoltzTraP2 interpolated the bands from 529 k-points that symmetry leaves distinct, and misses further points near the edges by about 1 meV. The crystal's lattice planes lie up to 8.7 Å apart, so each k-point near a band edge was put on a line of 16 across the zone, at right angles to those planes. As a check, the sums were repeated with lines of half as many, and with a Fourier series that is smoother from one line to the next, each time with other random shifts. That changes the given tables of Seebeck coefficients and conductivities by 5% or less, with a coefficient's size taken as at least 86 μV/K and at most 500. Any that it changes by over 5%, or doesn't give, is null, as is an axis's coefficient wherever its conductivity is. So is any mass or power factor that rests on one, or itself changes by over 10%, or whose best doping isn't settled.", "The remaining notes are on the crystal's structure and ground state.", "Another structure of this formula, one from the Materials Project in space group C2/m, lies 38 meV per atom below the crystal."]}, "run_times": {"this_property": ["r²SCAN+SOC single point with band energies, 3 runs (22 atoms, 45 k-points): from 7 s (bands at 5 k-points) to 35 s (bands at 162 k-points) on 16 vCPUs (Intel Xeon), summing to 75 s.", "r²SCAN+SOC single point with band energies, 2 runs (22 atoms, 45 k-points, bands at 172 k-points): 48 to 56 s each on 16 vCPUs (Intel Xeon).", "BoltzTraP2, band interpolation and Boltzmann transport, 3 runs (22 atoms, 16 bands): from 27 s (285 irreducible k-points) to 34 s (529 irreducible k-points) on 4 vCPUs (AMD EPYC), summing to 89 s.", "BoltzTraP2, band interpolation and search for valleys (22 atoms, 16 bands, 191 irreducible k-points): 3 s on 4 vCPUs (AMD EPYC).", "Together these used 54 vCPU-minutes."]}}